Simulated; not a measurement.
{"title": "On α-AlF₃(01-12) with one added AlF₃ unit, one Al atom takes 3 hfac in exchange for the surface's halide", "sort": "ligand exchange", "process": "A model of a step in thermal atomic layer etching. Materials and reagents are varied systematically, so this pair needn't be a known or workable etch.", "surface": "α-AlF₃(01-12) with one added AlF₃ unit. The reacting atom is the added Al. It starts with 5 F as neighbours, of which 1 F is terminal.", "notation": "Each energy is that of its equation's right side less the left, so it's negative where energy is released. What isn't in square brackets is a gas. hfac is hexafluoroacetylacetonate.", "series": [{"series": "On fluorides and fluorinated surfaces, a metal atom takes 3 hfac in exchange for the surface's halide", "what_changes": "the surface", "here": "α-AlF₃(01-12) with one added AlF₃ unit"}, {"series": "On surfaces of AlF₃, a metal atom takes 3 hfac in exchange for the surface's halide", "what_changes": "the face or the site", "here": "α-AlF₃(01-12) with one added AlF₃ unit"}, {"series": "On α-AlF₃(01-12) with one added AlF₃ unit, one Al atom takes 3 of an anionic ligand in exchange for the surface's halide", "what_changes": "the ligand", "here": "hfac"}, {"series": "On α-AlF₃(01-12) with one added AlF₃ unit, one Al atom takes one hfac after another", "what_changes": "their number", "here": 3}, {"series": "On fluorides and fluorinated surfaces, a metal atom takes as many hfac as its valence", "what_changes": "the surface", "here": "α-AlF₃(01-12) with one added AlF₃ unit"}], "method": {"slab": "The slab was cut from the crystal, at r²SCAN+rVV10's lattice, as a stoichiometric and nonpolar one whose ending the learned potential PET-MAD chose. Both its sides were relaxed in r²SCAN+rVV10 before its lowest atoms were held. One formula unit was then put on top, in the lowest place that the potential found, as a model of a rough surface. For this record DFT relaxed all but the 56 held atoms of the slab's 196 (Al₄₉F₁₄₇), in a periodic cell of 13.87 by 13.87 Å at 88° (1.92 nm²) that is 32.5 Å high.", "dft": "Plane-wave PAW DFT in our DFT code, with a cutoff of 570 eV (around which the plane waves fade out), the Γ point alone, Gaussian smearing of 0.02 eV and a dipole correction. Each gas is one molecule in a box, at the same cutoff. Structures were converged on r²SCAN+rVV10's own forces, to 0.03 eV/Å unless a doubt says otherwise, by our optimiser, in which a learned potential only chooses the next point. Each energy is then a single point with a search for lower electronic states, magnetic ones included. The values in HSE06-D3(BJ), rev-vdW-DF2, RPBE and ωB97M-V are such single points on r²SCAN+rVV10's structures, and not those methods' own minima or saddles. RPBE has no dispersion term, so can put a state that dispersion binds, as it does a large adsorbed molecule, far too high.", "search": "Each changed surface was searched with the potential PET-MAD-S 1.6, learned from r²SCAN without spin, with D3(BJ) added, in 432 to 624 relaxations from random starts, short hot dynamics, ligands placed anew and hops of anions. Only forms in which every ligand is whole and bonded to the reacting atom, and no other metal atom has moved by over 1.6 Å, were counted. Those counts include a deeper search, from new starts and with more moves of anions, for the surface with 2 hfac on its Al atom and 2 F fewer, the surface with 3 hfac on its Al atom and 3 F fewer and the surface without its Al atom and 3 F. The vacancy was also searched without the limit on moves, which gained 0.1 eV at most. More starts were then made from these states' forms and their relatives' (with other ligands, or more or fewer, on this slab or a like one), and most were first relaxed and ranked with a second learned potential. Such a start led DFT to the given form of [the surface with 3 hfac on its Al atom and 3 F fewer]. This record's counts and times leave out that ranking, and the starts that weren't kept. Molecules' shapes and spins were searched with the learned potential OrbMol-v2. DFT relaxed the lowest one or few of each, and its own lowest is given. A lower form may exist.", "crystal": "The bulk crystal is AlF₃ in the space group R-3c, relaxed in r²SCAN+rVV10, with a 5×5×5 mesh of k-points."}, "known_errors": ["This sort missed our check against the temperatures at which chlorosilanes and TiCl₄ begin to etch fluoride powders, which tests only an order. Over 17 cases, the energy of an atom's whole removal from one flat face in r²SCAN+rVV10 put 28 of 38 like pairs (74%) in the measured order, where the mark was 75% and chance gives 50%. Those cases rest on seven slabs, and no other ligand or sort of surface was tested.", "A search with twice the effort and another seed led DFT to a form of one of the changed surfaces over 0.1 eV lower in 11 of 46 repeated cases (by up to 1.33 eV). Those repeats were made without any deeper search. On halides, slabs with 1.5 to 2.1 times the atoms changed 12 cases' energies by 0.076 eV on average (2.1% of their mean size), and by at most 0.22. VASP, on the same structures and where it found the same total moments, changed 26 cases' energies by 0.035 eV on average (1.3% of their mean size), and by at most 0.18. A finer k-mesh changed 24 cases' energies by 0.007 eV on average (0.2% of their mean size), and by at most 0.08.", "With two or more ligands on the atom, one search alone can miss a far lower form. ", "Molecules and crystals passed our check of the changes between like cases, against measured or tabulated enthalpies, which include the vibrations that these energies lack. r²SCAN+rVV10's mean errors, with their shares of the enthalpies' mean size, were 0.17 eV (5%) for 19 sublimations of halides, 0.10 eV (9%) for 13 gaseous dimers and adducts, 0.31 eV (33%) for 9 gas reactions that each exchange two to four F for Cl (half of it from InF₃ alone) and 0.33 eV (35%) for 4 reactions that form gaseous acetylacetonates. In the first two groups its values mostly lie above the enthalpies. On r²SCAN+rVV10's structures the four shares were 4, 8, 50 and 52% in HSE06-D3(BJ); 11, 10, 39 and 46% in rev-vdW-DF2; 43, 42, 41 and 53% in RPBE; 4, 5, 35 and 24% in ωB97M-V.", "Energies are electronic ones, extrapolated to no smearing, with no zero-point, thermal or entropy terms and no spin–orbit coupling. They hold for this slab and coverage, and the slab's size wasn't varied for this case.", "These are differences between minima. No barrier was calculated, nor any decomposition of the ligands, and each gas is the one written molecule, though some would condense or form larger ones."], "doubts": ["Some of these results are doubtful; see the notes after them."], "values": [{"quantity": "energy to take up the last ligand from its acid", "definition": "[the surface with 2 hfac on its Al atom and 2 F fewer] + Hhfac → [the surface with 3 hfac on its Al atom and 3 F fewer] + HF", "eV": {"r²SCAN+rVV10": -0.4, "HSE06-D3(BJ)": 0.0, "rev-vdW-DF2": -0.02, "ωB97M-V": -0.31}}, {"quantity": "energy for the atom to leave with its ligands", "definition": "[the surface with 3 hfac on its Al atom and 3 F fewer] → [the surface without its Al atom and 3 F] + Al(hfac)₃", "eV": {"r²SCAN+rVV10": 3.92, "HSE06-D3(BJ)": 2.73, "rev-vdW-DF2": 2.64, "ωB97M-V": 3.58}}, {"quantity": "energy for the atom to leave as its plain halide", "definition": "[the starting surface] → [the surface without its Al atom and 3 F] + AlF₃", "eV": {"r²SCAN+rVV10": 3.51, "HSE06-D3(BJ)": 3.19, "rev-vdW-DF2": 2.85, "RPBE": 1.82, "ωB97M-V": 3.32}, "agreement": "The 4 methods with dispersion agree on the sign, and span 0.66 eV, or 19% of r²SCAN+rVV10's value. RPBE, without dispersion, has the same sign as r²SCAN+rVV10."}, {"quantity": "energy of the whole removal from this site", "definition": "[the starting surface] + 3 Hhfac → [the surface without its Al atom and 3 F] + Al(hfac)₃ + 3 HF", "eV": {"r²SCAN+rVV10": 1.96, "HSE06-D3(BJ)": 1.73, "rev-vdW-DF2": 1.63, "RPBE": 1.36, "ωB97M-V": 1.73}, "agreement": "The 4 methods with dispersion agree on the sign, and span 0.33 eV, or 17% of r²SCAN+rVV10's value. RPBE, without dispersion, has the same sign as r²SCAN+rVV10."}, {"quantity": "energy of the whole removal from the bulk crystal", "definition": "[one Al atom's share of the bulk crystal] + 3 Hhfac → Al(hfac)₃ + 3 HF", "eV": {"r²SCAN+rVV10": 1.88, "HSE06-D3(BJ)": 1.67, "rev-vdW-DF2": 1.61, "RPBE": 1.35, "ωB97M-V": 1.67}, "agreement": "The 4 methods with dispersion agree on the sign, and span 0.27 eV, or 14% of r²SCAN+rVV10's value. RPBE, without dispersion, has the same sign as r²SCAN+rVV10."}], "states": {"about": "All of these are r²SCAN+rVV10's, unless a key names another method. An atom's number is its place in the cell, and a bonded neighbour is any atom within about 1.3 times the sum of the covalent radii. A slab's gap and edges are those of the whole thin slab at its k-points, surface states and underside included, so they aren't the material's own. Where a molecule has no bound empty level, its LUMO is a state of its box. The dipole is the whole cell's, and is positive where its positive end is on top. Numbers differ from state to state. Positions are those of the reacting atom, its ligands and their bonded neighbours, or of the atoms around a vacancy, with the vacuum along +z.", "each": [{"state": "the starting surface", "formula": "Al₄₉F₁₄₇", "bonded_neighbours_Å": {"Al193": "F195 1.63, F181 1.83, F196 1.84, F194 1.84, F183 1.85"}, "bonds_that_tie_it_to_the_surface_Å": {"Al193": [1.83, 1.84, 1.84, 1.85]}, "bader_charges_e": {"Al193": 2.64}, "gap_eV": {"r²SCAN+rVV10": 6.67, "HSE06-D3(BJ)": 8.11}, "band_edges_from_the_vacuum_eV": {"r²SCAN+rVV10": {"highest_filled": -9.94, "lowest_empty": -3.27}, "HSE06-D3(BJ)": {"highest_filled": -11.13, "lowest_empty": -3.02}}, "dipole_e_Å": 0.18, "positions_Å": "F181 3.50 0.83 16.38; F183 1.04 3.36 16.57; Al193 2.30 2.06 16.99; F194 1.07 0.82 16.41; F195 2.34 2.02 18.61; F196 3.59 3.25 16.41"}, {"state": "the surface with 2 hfac on its Al atom and 2 F fewer", "formula": "Al₄₉C₁₀H₂O₄F₁₅₇", "other_starts_relaxed_by_dft_lie_higher_by_eV": [0.01, 0.29, 0.42], "bonded_neighbours_Å": {"Al192": "F193 1.75, F180 1.78, F199 2.23, O195 1.83, O221 1.83, O209 1.84"}, "bonds_that_tie_it_to_the_surface_Å": {"Al192": [1.75, 1.78]}, "ligands'_bonds_to_metal_atoms_Å": ["hfac: O195–Al192 1.83, F199–Al192 2.23, F205–Al44 2.05, O207–Al45 1.86", "hfac: O209–Al192 1.84, O221–Al192 1.83"], "rise_from_its_starting_place_Å": 0.58, "bader_charges_e": {"Al192": 2.63, "O195": -1.3, "O207": -1.32, "O209": -1.31, "O221": -1.31, "sum over the ligands": -1.71}, "gap_eV": {"r²SCAN+rVV10": 3.32, "HSE06-D3(BJ)": 4.2}, "dipole_e_Å": 1.95}, {"state": "the surface with 3 hfac on its Al atom and 3 F fewer", "formula": "Al₄₉C₁₅H₃O₆F₁₆₂", "other_starts_relaxed_by_dft_lie_higher_by_eV": [0.32, 0.62, 0.68, 0.76, 0.79], "bonded_neighbours_Å": {"Al191": "F192 1.81, F181 1.84, O222 1.86, O194 1.87, O220 1.88, O208 1.88"}, "bonds_that_tie_it_to_the_surface_Å": {"Al191": [1.81, 1.84]}, "ligands'_bonds_to_metal_atoms_Å": ["hfac: O194–Al191 1.87, F204–Al44 2.02, O206–Al45 1.83", "hfac: O208–Al191 1.88, F219–Al42 2.05, O220–Al191 1.88", "hfac: O222–Al191 1.86, F232–Al29 2.07, O234–Al48 1.90"], "rise_from_its_starting_place_Å": 0.73, "bader_charges_e": {"Al191": 2.64, "O194": -1.31, "O206": -1.33, "O208": -1.29, "O220": -1.29, "O222": -1.3, "O234": -1.3, "sum over the ligands": -2.62}, "gap_eV": {"r²SCAN+rVV10": 2.89, "HSE06-D3(BJ)": 3.76}, "band_edges_from_the_vacuum_eV": {"r²SCAN+rVV10": {"highest_filled": -7.48, "lowest_empty": -4.59}, "HSE06-D3(BJ)": {"highest_filled": -8.0, "lowest_empty": -4.25}}, "dipole_e_Å": 1.95}, {"state": "Hhfac", "formula": "C₅H₂O₂F₆", "bonded_neighbours_Å": {"H1": "O14 1.01"}, "bader_charges_e": {"H1": 0.65, "O14": -1.16}}, {"state": "HF", "formula": "HF", "bonded_neighbours_Å": {"H1": "F2 0.92"}, "bader_charges_e": {"H1": 0.72, "F2": -0.72}}, {"state": "the surface without its Al atom and 3 F", "formula": "Al₄₈F₁₄₄", "bonded_neighbours_Å": {"F180": "Al35 1.66", "F192": "Al45 1.66", "Al45": "F192 1.66, F173 1.84, F169 1.84, F182 1.85, F174 1.86, F168 1.90", "Al34": "F150 1.73, F173 1.76, F149 1.76, F148 1.76, F152 1.76", "Al47": "F146 1.73, F65 1.75, F169 1.76, F145 1.76, F175 1.76", "F182": "Al16 1.76, Al45 1.85", "Al16": "F101 1.73, F102 1.75, F100 1.76, F182 1.76, F103 1.76"}, "gap_eV": {"r²SCAN+rVV10": 6.76, "HSE06-D3(BJ)": 8.2}, "dipole_e_Å": 0.0, "positions_Å": "Al16 -2.95 3.88 14.53; Al34 3.98 3.88 14.53; Al45 0.55 3.86 14.92; Al47 0.38 0.41 14.53; F180 3.59 0.81 16.50; F182 -1.21 4.09 14.41; F192 0.24 4.27 16.49"}, {"state": "Al(hfac)₃", "formula": "AlC₁₅H₃O₆F₁₈", "bonded_neighbours_Å": {"Al1": "O16 1.88, O28 1.88, O14 1.88, O42 1.88, O2 1.88, O30 1.88"}, "bader_charges_e": {"Al1": 2.62, "O2": -1.29, "O14": -1.29, "O16": -1.29, "O28": -1.29, "O30": -1.29, "O42": -1.29}, "homo_lumo_gap_eV": {"r²SCAN+rVV10": 3.22, "HSE06-D3(BJ)": 4.06}, "positions_Å": "Al1 10.57 10.66 10.75; O2 9.05 9.56 10.57; C3 8.79 8.75 9.65; C4 7.54 7.91 9.91; F5 7.70 7.19 11.03; F6 6.48 8.70 10.07; F7 7.28 7.05 8.91; C8 9.52 8.56 8.48; C9 10.66 9.33 8.25; C10 11.44 9.17 6.94; F11 11.50 10.34 6.30; F12 12.69 8.77 7.20; F13 10.88 8.27 6.12; O14 11.14 10.20 9.03; H15 9.20 7.84 7.75; O16 9.60 12.11 10.07; C17 9.97 13.31 9.95; C18 8.89 14.23 9.38; F19 8.50 13.79 8.17; F20 7.82 14.23 10.18; F21 9.31 15.49 9.25; C22 11.22 13.82 10.28; C23 12.20 12.97 10.76; C24 13.59 13.53 11.11; F25 13.89 13.26 12.38; F26 14.52 12.95 10.33; F27 13.67 14.85 10.93; O28 12.09 11.73 10.96; H29 11.43 14.87 10.14; O30 11.52 9.18 11.43; C31 11.49 8.72 12.61; C32 12.27 7.41 12.77; F33 12.21 6.93 14.01; F34 13.56 7.60 12.45; F35 11.77 6.48 11.94; C36 10.84 9.28 13.70; C37 10.14 10.47 13.55; C38 9.48 11.13 14.76; F39 9.65 10.42 15.88; F40 8.16 11.26 14.55; F41 9.99 12.35 14.96; O42 10.00 11.13 12.48; H43 10.89 8.80 14.67"}, {"state": "AlF₃", "formula": "AlF₃", "bonded_neighbours_Å": {"Al1": "F4 1.63, F3 1.63, F2 1.63"}, "bader_charges_e": {"Al1": 2.6, "F4": -0.87}}]}, "notes_on_the_results": {"doubts": ["In the surface with 2 hfac on its Al atom and 2 F fewer the ligands come within 2.9 Å of their periodic images, so its energy is that of a crowded layer.", "In the surface with 3 hfac on its Al atom and 3 F fewer the ligands come within 2.8 Å of their periodic images, so its energy is that of a crowded layer."]}, "run_times": ["r²SCAN+rVV10 relaxation in our DFT code, with the learned potential PET-MAD choosing the steps, 13 runs (192 to 235 atoms): 95 to 817 s each on 16 vCPUs (AMD EPYC, AMD EPYC 9755).", "r²SCAN+rVV10 single point in our DFT code, with a search for lower electronic states, 13 runs (192 to 235 atoms): 101 to 425 s each on 16 vCPUs (AMD EPYC, AMD EPYC 9755, Intel Xeon).", "search for low forms with the learned potential PET-MAD and D3(BJ), 9 runs (192 to 235 atoms): 4,066 to 12,434 s each on 16 vCPUs (AMD EPYC, Intel Xeon).", "search for low forms with the learned potential PET-MAD and D3(BJ) (196 atoms): 4,768 s on 32 vCPUs (AMD EPYC).", "rev-vdW-DF2 single point in our DFT code, with a search for lower electronic states, 5 runs (192 to 235 atoms): 75 to 259 s each on 16 vCPUs (AMD EPYC, AMD EPYC 9755).", "RPBE single point in our DFT code, with a search for lower electronic states, 5 runs (192 to 235 atoms): 63 to 163 s each on 16 vCPUs (AMD EPYC, AMD EPYC 9755, Intel Xeon).", "HSE06-D3(BJ) single point in our DFT code, with a search for lower electronic states, 2 runs (196 to 222 atoms): 17 to 23 s each on one H200.", "ωB97M-V single point in our DFT code, with a search for lower electronic states, 2 runs (196 to 222 atoms): 52 to 68 s each on one H200.", "HSE06-D3(BJ) single point in our DFT code, with a search for lower electronic states (235 atoms): 24 s on one H100.", "ωB97M-V single point in our DFT code, with a search for lower electronic states (235 atoms): 80 s on one H100.", "search for a molecule's low forms with the learned potential OrbMol-v2, 4 runs (2 to 43 atoms): 16 to 205 s each on 8 vCPUs (AMD EPYC, Intel Xeon).", "r²SCAN+rVV10 relaxation of a molecule in our DFT code, with the learned potential OrbMol-v2 choosing the steps, 4 runs (2 to 43 atoms): 12 to 61 s each on 16 vCPUs (AMD EPYC).", "r²SCAN+rVV10 single point of a molecule in our DFT code, with a search for lower electronic states, 2 runs (15 to 43 atoms): 29 to 72 s each on 16 vCPUs (AMD EPYC).", "rev-vdW-DF2 single point of a molecule in our DFT code, with a search for lower electronic states, 2 runs (15 to 43 atoms): 20 to 44 s each on 16 vCPUs (AMD EPYC).", "RPBE single point of a molecule in our DFT code, with a search for lower electronic states, 2 runs (15 to 43 atoms): 13 to 28 s each on 16 vCPUs (AMD EPYC).", "HSE06-D3(BJ) single point of a molecule in our DFT code, with a search for lower electronic states, 2 runs (15 to 43 atoms): 19 to 20 s each on one H200.", "ωB97M-V single point of a molecule in our DFT code, with a search for lower electronic states, 2 runs (15 to 43 atoms): 22 to 32 s each on one H200.", "r²SCAN+rVV10 single point of a molecule in our DFT code, with a search for lower electronic states, 2 runs (2 to 4 atoms): 29 to 32 s each on 8 vCPUs (AMD EPYC).", "rev-vdW-DF2 single point of a molecule in our DFT code, with a search for lower electronic states, 2 runs (2 to 4 atoms): 18 s each on 8 vCPUs (AMD EPYC).", "RPBE single point of a molecule in our DFT code, with a search for lower electronic states, 2 runs (2 to 4 atoms): 9 to 10 s each on 8 vCPUs (AMD EPYC).", "HSE06-D3(BJ) single point of a molecule in our DFT code, with a search for lower electronic states, 2 runs (2 to 4 atoms): 19 to 20 s each on 8 vCPUs (AMD EPYC).", "ωB97M-V single point of a molecule in our DFT code, with a search for lower electronic states, 2 runs (2 to 4 atoms): 63 to 66 s each on 8 vCPUs (AMD EPYC).", "HSE06-D3(BJ) single point in our DFT code, with a search for lower electronic states, 2 runs (192 atoms): 418 to 428 s each on 16 vCPUs (AMD EPYC).", "ωB97M-V single point in our DFT code, with a search for lower electronic states, 2 runs (192 atoms): 1,727 to 2,219 s each on 16 vCPUs (AMD EPYC).", "r²SCAN+rVV10 single point of the bulk crystal in our DFT code, with a search for lower electronic states (8 atoms): 4 s on 16 vCPUs (AMD EPYC).", "rev-vdW-DF2 single point of the bulk crystal in our DFT code, with a search for lower electronic states (8 atoms): 4 s on 16 vCPUs (AMD EPYC).", "RPBE single point of the bulk crystal in our DFT code, with a search for lower electronic states (8 atoms): 3 s on 16 vCPUs (AMD EPYC).", "HSE06-D3(BJ) single point of the bulk crystal in our DFT code, with a search for lower electronic states (8 atoms): 42 s on 16 vCPUs (AMD EPYC).", "ωB97M-V single point of the bulk crystal in our DFT code, with a search for lower electronic states (8 atoms): 23 s on one H200."]}